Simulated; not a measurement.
{"title": "Si dissolved in Cu", "series": ["Guests in Cu, on the host's site", "Si in elemental metals, on the host's site"], "method": "Plane-wave PAW DFT in our DFT code, in a neutral periodic cell of the ideal crystal, of fixed size, at 0 K, with no zero-point energy or spin–orbit coupling. The learned potential PET-MAD-S 1.6 proposed starting structures, and gives none of the values. r²SCAN relaxed them with quicker settings: a 2×2×2 k-mesh, a smearing of 0.2 eV, coarser grids, larger cores for a host's late metals, and plane waves that fade out around 390 eV. r²SCAN's energies are single points at those structures, on a 6×6×6 mesh (interpolated from a coarser one) with that cutoff at 450 eV and a search for lower electronic and magnetic states, and are extrapolated from a smearing of 0.1 eV to none. PBEsol, RPBE and optB86b-vdW gave single points on the coarse mesh, with spin only where r²SCAN has moments and with those structures stretched to each one's own lattice, and take r²SCAN's correction for the mesh.", "definitions": "A solution energy is that of putting one guest atom in the crystal, and is positive where that costs energy. The guest comes from diamond-cubic Si. A removed host atom joins the host. A relaxation volume is by how much the defect would swell a free crystal, from the cell's pressure. The strain energy is roughly what that swelling would take off the solution energy, and hasn't been taken off. A route's highest saddle includes the making of any vacancy, and so is its activation energy in equilibrium, along its easiest direction. Routes and sites that aren't listed aren't compared, and may be lower.", "known_errors": "These solution energies haven't been checked against measurements. In metals, solutes' activation energies by vacancies were on average 6% off the measured ones, and their differences 74%. That misses our mark for the differences. In tests, a final mesh 1.6 times as dense moved 9 solution energies by 0.03 eV on average (0.9% of their size, and 0.06 eV at most). Cells of twice the size moved 15 solution energies by 0.05 eV on average (1.4% of their size, and 0.19 eV at most). VASP in our DFT code's place moved 9 solution energies by 0.01 eV on average (0.3% of their size, and 0.03 eV at most).", "host": {"name": "Cu", "structure": "face-centred cubic", "space_group": "Fm-3m (225)", "r²SCAN lattice constants, Å": [3.576, 3.576, 3.576], "r²SCAN bulk modulus, GPa": 162, "supercell": "108 sites, at least 10.73 Å from their images"}, "sites": {"on the Cu site": {"solution energy, eV": {"r²SCAN": -0.29, "PBEsol": -0.42, "RPBE": -0.12, "optB86b-vdW": -0.18}, "agreement": "r²SCAN, PBEsol, RPBE and optB86b-vdW put it from -0.42 to -0.12 eV, a spread of 103% of r²SCAN's value.", "in r²SCAN": {"guest's nearest atoms' distances, Å": {"Cu": [2.52, 2.52, 2.52, 2.52, 2.52, 2.52, 2.52, 2.52, 2.52, 2.52, 2.52, 2.52]}, "guest's Bader charge, e": 0.12, "guest's Bader volume, Å³": 12.9, "guest's moment, μB": 0.0, "relaxation volume, Å³": 0.7, "those distances in the perfect crystal, Å": {"Cu": [2.53, 2.53, 2.53, 2.53, 2.53, 2.53, 2.53, 2.53, 2.53, 2.53, 2.53, 2.53]}, "guest's distance from the site, Å": 0.0, "largest move of a host atom, Å": 0.02, "strain energy of the fixed cell, eV": 0.0, "atoms around the guest (x y z from it, Å)": "Cu 0.00 1.78 -1.78; Cu 0.00 1.78 1.78; Cu 0.00 -1.78 -1.78; Cu -1.78 1.78 0.00; Cu 1.78 0.00 -1.78; Cu 1.78 1.78 0.00; Cu 1.78 0.00 1.78; Cu 1.78 -1.78 0.00; Cu 0.00 -1.78 1.78; Cu -1.78 -1.78 0.00; Cu -1.78 0.00 -1.78; Cu -1.78 0.00 1.78"}}}, "compared": {"each route's highest saddle over the guest on its lowest site, eV": {"by vacancies": {"r²SCAN": 1.79, "PBEsol": 1.81, "RPBE": 1.49, "optB86b-vdW": 1.64}}}, "run_times": ["r²SCAN relaxation of the perfect supercell, in our DFT code (108 atoms): 44 s on 16 vCPUs (AMD EPYC).", "r²SCAN single points at the full cutoff, on the fine mesh with a search for lower electronic states, and on the coarse mesh, in our DFT code (108 atoms): 1,082 s on 16 vCPUs (AMD EPYC).", "single points in PBEsol, RPBE, optB86b-vdW, in our DFT code, 2 runs (108 atoms): 160 to 203 s each on 8 vCPUs (AMD EPYC).", "relaxations of a reference crystal or molecule in each functional, in our DFT code, 4 runs (1 to 8 atoms): 6 to 13 s each on 8 vCPUs (AMD EPYC).", "a search for single sites' forms with the learned potential PET-MAD-S 1.6, which only proposes structures (108 atoms): 51 s on 4 vCPUs (Intel Xeon).", "r²SCAN relaxations of one site, in our DFT code (108 atoms): 58 s on 8 vCPUs (AMD EPYC).", "r²SCAN single points at the full cutoff, on the fine mesh with a search for lower electronic states, and on the coarse mesh, in our DFT code (108 atoms): 615 s on 32 vCPUs (AMD EPYC)."]}